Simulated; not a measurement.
{"formula": "Mg2OsH4", "space_group": "Cmcm", "property": "spin–orbit splittings at the band edges", "method": {"name": "r²SCAN with spin–orbit coupling", "program": "dft", "known_error": "In our tests on 11 semiconductors with no atom heavier than tellurium, r²SCAN's split-off energies were typically 5% under the measured ones (in Carrier and Wei, arXiv:cond-mat/0403409), while its gaps are usually too narrow, and its spin splittings have had only one test against measurement (Sakano et al., arXiv:1205.3005)."}, "notes": ["The bands, and so the gap, were made self-consistent with spin–orbit coupling, with no atom moved.", "The crystal has an inversion, which with time reversal keeps every level twofold, so no band's spins are split.", "Coordinates of k are in the reciprocal axes of the conventional cell.", "The remaining notes are on the crystal's structure and ground state.", "The gap in r²SCAN is typically 20 to 30% too narrow, by our tests.", "With spin–orbit coupling a gap in r²SCAN is usually too narrow, so it needn't be nearer the real one than the gap without."], "structure": {"cell": {"a": 7.041, "b": 8.384, "c": 4.808}, "sites": [["Mg", "8g", 0.2067, 0.1413, 0.25], ["Os", "4c", 0, 0.8658, 0.25], ["H", "8f", 0, 0.2808, 0.5149], ["H", "8g", 0.2396, 0.8853, 0.25]], "relaxed_in": "r²SCAN", "starting_structure": "a calculated one, made by putting other elements into a structure from the Materials Project or the Crystallography Open Database and relaxing it with the learned potential PET-OMat"}, "values": {"r²SCAN_gap_without_the_coupling_eV": 1.8, "r²SCAN_gap_with_the_coupling_eV": 1.7, "valence_top_at": "zone-boundary point k = (0, 1, 0)", "conduction_bottom_at": "near k = (0, 1, 0.46)", "valence_spin_splitting_meV": 0, "valence_spin_splitting_coefficient_α_eV_Å": 0, "conduction_spin_splitting_meV": 0, "conduction_spin_splitting_coefficient_α_eV_Å": 0}, "ground_state": {"method": "r²SCAN", "program": "dft", "energy_above_hull_meV_per_atom": 0, "magnetic_order": "none"}, "notes_on_the_results": {"notes": ["Without the coupling, neither edge is a threefold level that lies clear of the other bands, so no split-off energy is given."]}, "run_times": {"this_property": ["r²SCAN+SOC single point with band energies (14 atoms, 72 k-points, with a search for the band edges over many further k-points): 11 s on 16 vCPUs (Intel Xeon)."]}}